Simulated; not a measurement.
{"formula": "MoO(SO4)", "space_group": "P-1", "property": "surface energy and band edges", "of": {"face": "(1 0 -1)", "termination": "half a plane of O, with half a plane of Mo at 0.82 Å, O at 1.46 Å, half a plane of O at 1.64 Å and O at 2.30 Å beneath it as cut"}, "method": {"name": "r²SCAN+U (U = 2.7 eV on Mo) on a slab", "program": "dft"}, "notes": ["The cut isn't flat, but goes round some atoms.", "The cut breaks 8.2 Mo–O (2.02 to 2.09 Å) bonds per nm², for the two new faces together.", "In the slab's middle, the orbitals that have a U started from the crystal's own filling. Near its faces they went on from a thinner slab's, which had started from that too. The free atoms were slightly shaken. The outer ions' other fillings weren't searched, and one may lie lower.", "The slab is bare and stoichiometric. A learned potential (PET-OMat) chose its cut and starting positions, from which r²SCAN+U relaxed it, with its middle held.", "The remaining notes are on the crystal's structure and ground state.", "The gap in r²SCAN+U may be too narrow, but a U on Mo or W can also open a gap in a crystal that is really a metal.", "r²SCAN+U can choose the wrong magnetic order, or give one to a crystal that really has none."], "caution": "Some of these results are doubtful; see the notes after them.", "structure": {"cell": {"a": 5.181, "b": 5.268, "c": 7.367, "alpha": 110.07, "beta": 108.97, "gamma": 92.44}, "sites": [["Mo", "1a", 0, 0, 0], ["Mo", "1g", 0, 0.5, 0.5], ["S", "2i", 0.396, 0.1415, 0.7522], ["O", "2i", 0.0645, 0.2954, 0.236], ["O", "2i", 0.2946, 0.1865, 0.9258], ["O", "2i", 0.2767, 0.8687, 0.5865], ["O", "2i", 0.2987, 0.8258, 0.164], ["O", "2i", 0.3351, 0.3565, 0.6688]], "relaxed_in": "r²SCAN+U (U = 2.7 eV on Mo)", "starting_structure": "a calculated one from the Alexandria database", "slab": {"atoms": 140, "thickness_A": 23.9, "surface_cell": {"a": 7.5, "b": 10.46, "gamma": 110.4}}}, "values": {"surface_energy_J_per_m2": null, "ionisation_energy_eV": null, "electron_affinity_eV": null}, "ground_state": {"method": "r²SCAN+U", "program": "dft", "energy_above_hull_meV_per_atom": 0, "magnetic_order": "antiferromagnetic"}, "notes_on_the_results": {"notes": ["More than 3.5 Å below the face, neighbouring atoms move 0.7 Å against each other as the slab relaxes, so it may no longer be a piece of this crystal. So its figures are unreliable, and none is given as a value."], "on_the_method": {"known_error": "None applies, since it gives no value."}}, "run_times": {"this_property": ["The learned potential PET-OMat, first guess at the structure, which DFT may not use (28 atoms): 13 s on 4 vCPUs (AMD EPYC).", "The learned potential PET-OMat, screening and relaxations of candidate slabs, 4 runs: from 3.9 min (at most 96 atoms, 1 face) to 11 min (at most 96 atoms, 8 faces) on 16 vCPUs, summing to 27 min.", "r²SCAN+U relaxation in a fixed cell, 9 runs (spin-polarised): from 37 s (28 atoms, 30 k-points, 7 steps) to 9.4 min (140 atoms, 6 k-points, cell with vacuum, 14 steps) on 16 vCPUs (AMD EPYC), summing to 33 min.", "r²SCAN+U single point, 11 runs (spin-polarised): from 7 s (28 atoms, 36 k-points) to 3.2 min (140 atoms, 6 k-points, cell with vacuum) on 16 vCPUs (AMD EPYC), summing to 13 min.", "r²SCAN+U single point with band energies, 4 runs (spin-polarised): from 10 s (28 atoms, 3×3×3 k-mesh, bands at 1 k-point) to 6.3 min (140 atoms, 6 k-points, bands at 17 k-points, cell with vacuum) on 16 vCPUs (AMD EPYC), summing to 18 min.", "HSE06 single point with band energies, 2 runs (28 atoms, 3×3×3 k-mesh, bands at 3 k-points, spin-polarised): 31 to 61 s each on 16 vCPUs (AMD EPYC).", "PBEsol+U single point, 2 runs (28 atoms, 8 k-points, spin-polarised): 6 to 12 s each on 4 vCPUs.", "PBEsol+U search for the lowest filling of the orbitals (28 atoms, 8 k-points, spin-polarised, light settings): 18 s on 4 vCPUs (AMD EPYC).", "HSE06 single point, with its SCF unconverged, 4 runs (84 atoms, 4 k-points, spin-polarised, cell with vacuum): 9.2 to 19 min each on 32 vCPUs (AMD EPYC), summing to 56 min.", "Together these used 55 vCPU-hours.", "These runs were for 3 cuts of its faces together."]}}